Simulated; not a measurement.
{"property": "formation energy and charge levels of a defect in a 2D semiconductor or insulator", "host": "monolayer WSSe (Janus 2H)", "formula": "WSSe", "defect": "H on a site of S", "symbol": "H_S", "series": ["Atoms on a site of S, in monolayer WSSe, with what is put in changing", "Monolayers with H on the site of an anion, with the host changing"], "method": "Plane-wave PAW DFT in our DFT code, on a free-standing monolayer that repeats only in its plane, with no symmetry and no vibrations. r²SCAN+rVV10 made 68 rough relaxations in a cell of 48 sites at one k-point, from different sites, remade bonds, random moves and net spins, and from the lowest neutral shapes among 120 relaxations in a learned potential. The search had no starts from the learned potential PET-MAD. In 3,051 other cases its starts gave a neutral form over 0.1 eV (4% of a typical gap) below the other first starts' in 1.0%, and such a form of another defect in 2.4%. That test covered only neutral states. r²SCAN+rVV10 relaxed the lowest few at each charge in the main cell of 108 sites at Γ, and HSE06, which has no dispersion here, relaxed the lowest few of those, and each charge's shape at the next. r²SCAN+rVV10 also tried HSE06's lowest. rev-vdW-DF2 relaxed only r²SCAN+rVV10's lowest, or failing that HSE06's. Each of these three functionals has its own lattice, which is held. Forces were brought under 0.025 eV/Å. The charges from −2 to +2 were tried. The screened hybrid is a single point on HSE06's structure. It is r²SCAN with a share of exact exchange that follows the sheet's calculated screening, from 7% at short range to 100% at long range. Spin–orbit coupling is only in the values that name it, which are single points with any moment along the normal. Each listed charge's lowest state in the main cell was tested by our DFT code's search for lower electronic states. A charged cell is corrected to a lone defect by our own form of the dielectric-slab correction (after Komsa and others, Phys. Rev. X 4, 031044), with r²SCAN+rVV10's static polarisabilities and the far atoms' potentials.", "lab_check_and_known_error": "This kind missed its lab check for levels, sites and ionisation energies, and passed it for the type of doping. The levels were measured by tunnelling in Mo and W dichalcogenides on substrates, while these sheets are free, and are themselves uncertain by 0.1 to 0.35 eV. With spin–orbit shifts added, HSE06's one-electron levels missed 21 measured depths by 0.30 eV on average (14% of the gap, against a mark of 10%), mostly by being shallower, and ordered 87% of clearly different pairs rightly. Its charge transition levels missed 12 by 0.29 eV (15%), the screened hybrid's by 0.27 (14%), and both ordered only 55% rightly. HSE06 had the measured type of doping in 24 of 26 cases, and the site, shape or spin in 10 of 14, some of them measured on thicker crystals, and two hosts' ionisation energies missed by 3% on average. Before doubtful measurements were set aside those were 25 of 29, 10 of 15 and, for three hosts, 6%. No formation energy was checked against a measurement. In r²SCAN+rVV10, and mostly in Mo and W dichalcogenides, a cell about twice as large moved formation energies and levels by 0.02 eV on average (under 1% of the mean energy or gap), though a shallow carrier's can move by 0.2. In that functional VASP repeated 49 formation energies to 0.02 eV on average (0.7% of their mean size), and 99 levels to under 0.01 eV (0.3% of the gap). In 59 cases from across this kind, a search with three times the starts found an HSE06 state that was over 0.1 eV lower (4% of a typical gap) at 10 of 195 charges, by up to 0.85 eV, though at none in a Mo or W dichalcogenide.", "definitions": "A defect counts as named while its guests stay near their sites and no other atom leaves its own by most of a bond. Other defects of the same atoms, such as swaps, weren't searched in full. Charge transition levels are thermodynamic, between the lowest shapes and spins found at each charge, and include the weakly screened energy of charging a sheet in vacuum. Of the band gaps, only the screened hybrid's and G₀W₀'s have that energy too, so a level just beyond another method's edge (a negative depth) can be inside a free sheet's gap. The screened hybrid's depths can be a few tenths of an eV too large, as its gap is mostly wider than G₀W₀'s and lacks spin–orbit coupling. A substrate or a dielectric would narrow the gap, and make donors and acceptors shallower. A carrier spreads over the cell if its mean weight on the outer half of the atoms is over 60% of that on all. A charge that is only such a carrier isn't counted, and a method that doesn't hold a charge has no value for its levels. A defect that is positive at mid-gap acts as a donor, and one that is negative as an acceptor, while a neutral one may still be a deep trap. There two charges are given where a level lies within 0.1 eV, and a neutral defect's spread carrier counts as given up. The screening length is 2π times the in-plane polarisability. One-electron levels are Kohn–Sham eigenvalues above that method's valence band, aligned by the far atoms with no charge correction. They're among the ten bands on either side of the last filled one, less those that spread over the cell. Without spin or spin–orbit coupling each holds two electrons. HSE06's solid reservoirs have r²SCAN+rVV10's cells, which are scaled to its own minimum unless they hold layers, chains or molecules. In a limit that is rich in one of the host's elements, the monolayer sets the other's, and no further compound is considered. A method in which the monolayer is unstable against its elements has no such limits. Heights count from the bent sheet, and nearest atoms are in Å from the defect's middle, with z along the normal. Moments are Hirshfeld's. A small v is a vacancy.", "notes": ["H_S(0) ended with another shape in rev-vdW-DF2 than it started with.", "At the charge +2, r²SCAN+rVV10 didn't hold a further hole at the defect.", "In r²SCAN+rVV10 the level to the charge -2 lies well inside the conduction band, and isn't listed."], "host_values": {"vacuum": "Energies count from the mean of the two faces' vacuum levels. In HSE06 that of the S face, at positive z, lies 0.74 eV above the Se face's.", "lattice_constants_Å": {"HSE06": [3.222], "r²SCAN+rVV10": [3.234], "rev-vdW-DF2": [3.238]}, "bonds_in_HSE06_Å": {"W–S": [2.41], "W–Se": [2.52]}, "band_gap_eV": {"HSE06": 2.24, "screened hybrid": 2.76, "r²SCAN+rVV10": 1.85, "rev-vdW-DF2": 1.74, "r²SCAN+rVV10 with spin–orbit coupling": 1.58, "G₀W₀ from r²SCAN, on HSE06's structure": 2.54}, "valence_band_from_the_vacuum_eV": {"HSE06": -5.82, "screened hybrid": -6.12, "r²SCAN+rVV10": -5.67, "rev-vdW-DF2": -5.64, "r²SCAN+rVV10 with spin–orbit coupling": -5.43}, "static_screening_length_in_r²SCAN+rVV10_Å": 41.2, "formation_energy_eV_per_formula_unit": {"HSE06": -2.31, "r²SCAN+rVV10": -2.05, "rev-vdW-DF2": -1.95}}, "formation_energy_when_neutral_eV": {"from H₂ gas and α-S": {"HSE06": 3.05, "r²SCAN+rVV10": 3.09, "rev-vdW-DF2": 3.04}}, "charge_with_the_Fermi_level_at_mid_gap": {"HSE06": "0", "screened hybrid": "0", "r²SCAN+rVV10": "0", "rev-vdW-DF2": "0"}, "charges_stable_within_the_gap": {"HSE06": [1, 0, -1], "screened hybrid": [1, 0, -1]}, "charge_transition_levels": [{"transition": "(+1/0)", "from_the_vacuum_eV": {"HSE06": -5.08, "screened hybrid": -5.09, "r²SCAN+rVV10": -5.09, "rev-vdW-DF2": -5.1, "r²SCAN+rVV10 with spin–orbit coupling": -5.07}, "above_the_valence_band_eV": {"HSE06": 0.73, "screened hybrid": 1.02, "r²SCAN+rVV10": 0.58, "rev-vdW-DF2": 0.54, "r²SCAN+rVV10 with spin–orbit coupling": 0.36}, "below_the_conduction_band_eV": {"HSE06": 1.5, "screened hybrid": 1.74, "r²SCAN+rVV10": 1.27, "rev-vdW-DF2": 1.21, "r²SCAN+rVV10 with spin–orbit coupling": 1.22}}, {"transition": "(0/-1)", "from_the_vacuum_eV": {"HSE06": -4.03, "screened hybrid": -4.06, "r²SCAN+rVV10": -4.06, "rev-vdW-DF2": -4.06, "r²SCAN+rVV10 with spin–orbit coupling": -4.03}, "above_the_valence_band_eV": {"HSE06": 1.79, "screened hybrid": 2.06, "r²SCAN+rVV10": 1.61, "rev-vdW-DF2": 1.58, "r²SCAN+rVV10 with spin–orbit coupling": 1.39}, "below_the_conduction_band_eV": {"HSE06": 0.45, "screened hybrid": 0.7, "r²SCAN+rVV10": 0.24, "rev-vdW-DF2": 0.16, "r²SCAN+rVV10 with spin–orbit coupling": 0.19}}], "agreement_of_the_methods": "HSE06, r²SCAN+rVV10 and rev-vdW-DF2 agree on the sign of the formation energy from the elements, and span 0.05 eV, or 2% of the largest. HSE06, screened hybrid, r²SCAN+rVV10 and rev-vdW-DF2 agree on its charge at mid-gap. From the vacuum, the 4 functionals' (+1/0) levels span 0.02 eV, or 1% of HSE06's gap. From the vacuum, the 4 functionals' (0/-1) levels span 0.03 eV, or 1% of HSE06's gap.", "states": [{"charge": 1, "method": "HSE06", "net_spin_μB": 0, "structure": "One H lies 0.61 Å inwards from a site of S, with 3 W at 2.05 Å.", "Bader_charges_e": ["H -0.44"], "one_electron_levels_in_the_gap_eV": {"HSE06": ["1.43 (×2): empty, 60% on W, 17% on Se, 14% on S, 10% on H"], "r²SCAN+rVV10 with spin–orbit coupling": ["0.74 (×2): empty", "0.87 (×2): empty"]}, "charge_correction_eV": 0.76, "nearest_atoms": ["H 0.00 0.00 0.95", "W -1.57 0.91 0.00", "W 0.00 -1.82 0.00", "W 1.58 0.91 0.00", "Se 0.00 0.00 -1.73", "S -1.58 2.73 1.57", "S 1.58 -2.73 1.56", "S 1.58 2.73 1.57", "S -3.15 0.00 1.57", "S -1.57 -2.73 1.57", "S 3.16 0.00 1.56", "W 0.00 3.68 0.04", "W -3.19 -1.84 0.04", "W 3.19 -1.84 0.04"]}, {"charge": 0, "method": "HSE06", "net_spin_μB": 1, "structure": "One H lies 0.53 Å inwards and 0.43 Å sideways from a site of S, with 2 W at 1.91 Å. From it, that site's other neighbours are 1 W at 2.57 Å.", "largest_moments_μB": ["W 0.65", "W 0.06", "W 0.05"], "Bader_charges_e": ["H -0.41"], "one_electron_levels_in_the_gap_eV": {"HSE06": ["0.63: up, filled, 61% on W, 17% on Se, 15% on S, 7% on H", "1.77: up, empty, 62% on W, 16% on Se, 13% on S, 10% on H", "1.84: down, empty, 61% on W, 16% on Se, 13% on S, 10% on H", "1.95: down, empty, 60% on W, 19% on Se, 15% on S, 7% on H"], "r²SCAN+rVV10 with spin–orbit coupling": ["0.51: filled", "1.14 (×2): empty", "1.32: empty"]}, "nearest_atoms": ["H 0.00 0.00 1.03", "W 1.53 0.53 0.01", "W -1.53 0.53 0.02", "W 0.00 -2.33 -0.07", "Se 0.00 -0.44 -1.71", "S 1.57 2.34 1.58", "S -1.57 2.34 1.58", "S -3.13 -0.42 1.56", "S 3.12 -0.42 1.56", "S 1.56 -3.18 1.54", "S -1.56 -3.18 1.54", "W 0.00 3.29 0.04"]}, {"charge": -1, "method": "HSE06", "net_spin_μB": 2, "structure": "One H lies 0.68 Å inwards from a site of S, with 3 W at 2.05 Å.", "largest_moments_μB": ["W 0.56", "W 0.56", "W 0.56", "W -0.05", "W -0.05", "W -0.05"], "Bader_charges_e": ["H -0.41"], "one_electron_levels_in_the_gap_eV": {"HSE06": ["1.09 (×2): up, filled, 61% on W, 16% on Se, 14% on S, 10% on H"], "r²SCAN+rVV10 with spin–orbit coupling": ["0.88: filled", "1.01: filled", "1.54: empty"]}, "charge_correction_eV": 0.76, "nearest_atoms": ["H 0.00 0.00 0.86", "W 1.58 0.92 -0.04", "W -0.01 -1.84 -0.04", "W -1.60 0.92 -0.04", "Se -0.01 0.00 -1.76", "S 1.56 -2.73 1.55", "S 1.57 2.72 1.55", "S -1.58 2.72 1.55", "S 3.14 0.00 1.55", "S -3.15 0.00 1.55", "S -1.58 -2.73 1.55", "W 3.19 -1.85 0.03", "W -0.01 3.70 0.03", "W -3.21 -1.85 0.03"], "next_states_found": [{"higher_by_eV": {"HSE06": 0.1}, "net_spin_μB": 0, "structure": "One H lies 0.60 Å inwards and 0.40 Å sideways from a site of S, with 3 W at 1.81, 2.21 and 2.26 Å."}, {"higher_by_eV": {"HSE06": 0.11}, "net_spin_μB": 0, "structure": "One H lies 0.60 Å inwards and 0.41 Å sideways from a site of S, with 2 W at 1.92 Å. From it, that site's other neighbours are 1 W at 2.50 Å. Its moments are opposed (a broken-symmetry state), so this isn't a true gap between multiplets."}]}], "lowest_neutral_shapes_of_the_search": [{"method": "r²SCAN+rVV10, roughly, in the small cell", "above_the_lowest_eV": 0.0, "net_spin_μB": 1, "structure": "One H lies 0.53 Å inwards and 0.41 Å sideways from a site of S, with 2 W at 1.92 Å. From it, that site's other neighbours are 1 W at 2.56 Å."}, {"method": "r²SCAN+rVV10, roughly, in the small cell", "above_the_lowest_eV": 0.01, "net_spin_μB": 1, "structure": "One H lies 0.59 Å inwards and 0.19 Å sideways from a site of S, with 3 W at 1.95, 1.97 and 2.31 Å."}], "run_times": ["r²SCAN+rVV10 single point in our DFT code (48 atoms): 16 s on 4 vCPUs (AMD EPYC).", "r²SCAN+rVV10 rough relaxations of the search, up to eight in turn, in our DFT code, 18 runs (48 atoms): 45 to 1,841 s each on 4 vCPUs (AMD EPYC 9755).", "relaxations with a learned potential, and not DFT (48 atoms): 3 s on one shared H100.", "r²SCAN+rVV10 single point in our DFT code, 5 runs (108 atoms): 44 to 173 s each on 16 vCPUs (AMD EPYC, AMD EPYC 9755).", "r²SCAN+rVV10 relaxation in our DFT code, 9 runs (108 atoms): 86 to 536 s each on 16 vCPUs (AMD EPYC 9755, Intel Xeon 6975P-C).", "HSE06 single point in our DFT code (108 atoms): 11 s on one H200.", "HSE06 relaxation in our DFT code, 8 runs (108 atoms): 14 to 29 s each on one H100.", "HSE06 search for a lower electronic state in our DFT code, 4 runs (108 atoms): 46 to 169 s each on one H100.", "r²SCAN+rVV10 search for a lower electronic state in our DFT code, 4 runs (108 atoms): 472 to 745 s each on 16 vCPUs (AMD EPYC 9755, Intel Xeon 6975P-C).", "screened hybrid single point in our DFT code (108 atoms): 29 s on one H200.", "screened hybrid single point with a search for a lower electronic state in our DFT code, 3 runs (108 atoms): 45 to 124 s each on one H100.", "rev-vdW-DF2 single point in our DFT code (108 atoms): 94 s on 16 vCPUs (Intel Xeon).", "rev-vdW-DF2 relaxation with a search for a lower electronic state in our DFT code, 3 runs (108 atoms): 125 to 698 s each on 16 vCPUs (AMD EPYC 9755).", "r²SCAN+rVV10 spin–orbit single point in our DFT code (108 atoms): 13 s on one H200.", "r²SCAN+rVV10 spin–orbit single point with a search for a lower electronic state in our DFT code, 3 runs (108 atoms): 21 to 70 s each on one H100."]}